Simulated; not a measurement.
{"material": "amorphous SiO₂/largely crystalline HfO₂ with an oxide layer of 50% Gd and 50% La, at 10.9×10¹⁴ cations/cm²", "family": "thinner and thicker dipole layers between amorphous silica and largely crystalline hafnia", "design": {"dopant": "Gd", "codopant": "La", "share": 50, "cations": 12}, "added_cations_1e14_per_cm2": {"Gd": 5.44, "La": 5.44}, "method": "Learned potentials made this structure. NEP89 quenched the two films, and PET-MAD relaxed them, and then, with every mass set to 25 u, melted the middle of the stack at 5000 K, held it at 3200 K for 4.5 ps, cooled it to 1400 K in 9 ps and then to 100 K, and relaxed it. r²SCAN in VASP at 420 eV (PAW, Γ point, dipole correction) then relaxed it for up to 12 steps, towards 0.12 eV/Å. Atoms tagged 0 stayed where the potentials put them, and those tagged 2 moved as one body. A threshold shift is the vacuum step of a blank, which is the same stack with a layer of HfO₂, less this stack's. The learned potential is poor for open 4f shells, so it melted Y in place of Gd, and only the DFT relaxation tells the two apart. There Gd is trivalent, with its 4f electrons held in the core, so their levels are left out of the gap. Our DFT code has no PAW file of Eu, Gd or Yb with 4f in the core, so VASP calculated these cells. The undoped ones are our DFT code's. The blank's layer has as many cations as this one. What HSE06 adds to the blank is taken from a blank with eight. No cell was tested for whether bonds still join the silica to the hafnia.", "check_against_measurements": "At this dose the method failed its check. With La, Al and Y, mean shifts from the blank were 0.37 V off, where predicting no shift gives 0.29, though the three came out in the measured order. From the stack with no layer, which wasn't the check's zero, they were 0.20 V off. The measured values were interpolated or scaled from other doses, and the other elements and quantities are unchecked at this one. Measured with Gd alone, in other stacks: about −0.35 V from a cap of unknown dose, though +0.11 V without the gate's silicon overlayer (Caraveo-Frescas et al., Applied Physics Letters, 2012). Measured with La alone, in other stacks: −55 mV for each 10¹⁴/cm² (Suarez-Segovia et al., IEEE Electron Device Letters), and −0.35 V from a cap of unknown dose (Sato et al., VLSI Symposium 2008).", "limits": "There is no silicon channel, gate metal or fixed charge, and the layer was put at the interface by hand. The potentials have no explicit long-range electrostatics. PET-MAD's energies favour large dipoles more than r²SCAN's do, so it probably exaggerates differences between layers. The slab's free faces can set its gap. The melt's height is fixed by an assumed volume for each oxide, which the added thickness mostly repeats.", "note": "This is one small glass. Its step scatters from glass to glass by 0.6 to 1.2 V, depending on the layer, so only the mean of many is a prediction. A state's shares are of its weight inside VASP's PAW spheres, and another division would give other shares.", "zero_of_the_shifts": "The blank only adds HfO₂ to HfO₂, which should shift nothing, yet its vacuum step lies 0.41 ± 0.05 V from that of the stack with no layer, for an unknown cause. So the zero of these shifts is unsure by about that much, and those from the blank were mostly more negative than the measured ones.", "threshold_shift_of_all_cells_V": {"mean": -0.717, "standard_error": 0.077, "cells": 127, "mean_from_the_stack_with_no_layer": -0.307}, "r2SCAN": {"vacuum_step_hafnia_less_silica_eV": -1.837, "slab_gap_eV": 3.462, "highest_filled_state_shares": {"O": 0.94, "Si": 0.0, "Hf": 0.01, "La": 0.01, "Gd": 0.04}, "lowest_empty_state_shares": {"O": 0.54, "Si": 0.46, "Hf": 0.0, "La": 0.0, "Gd": 0.0}, "threshold_shift_V": -0.485, "largest_force_left_eV_per_angstrom": 0.272, "dopants": {"Gd": {"effective_coordination_number": 5.08, "oxygen_bond_angstrom": 2.269, "share_of_its_oxygens_on_Si": 0.43, "share_of_its_oxygens_on_Hf": 0.57}, "La": {"effective_coordination_number": 5.8, "oxygen_bond_angstrom": 2.443, "share_of_its_oxygens_on_Si": 0.39, "share_of_its_oxygens_on_Hf": 0.65}}, "Si_O_Si_bridges": 37, "oxygens_on_one_Si": 21, "O_O_bonds": 0}, "structure_from_the_learned_potentials": {"cell_angstrom": [10.5, 10.5, 31.0], "elements": "O O O O O Si Si O Si Si Si Si O O O O O O Si O O O Si O Si Si O Si Si O O O O O O Si O O O O Si O O O O Si Si Si O O O Si Si Si O O O O O O O Si O O O Si O O Si Si O O Hf Hf O Hf Hf O Hf O O O O O Hf O O O O Hf O O Hf Hf Hf Hf Hf O Hf O O Hf Hf O O O O O O O O Hf O O Hf O Hf O O O O O Hf O O Hf O O O O O Hf O O O O Hf O Hf O O O Hf O O La O La O O O O Gd O La Gd La O O O O La La Gd O Gd Gd O O O O O Gd O", "tags": "111000101010110100111100010011000101110011101011010100111101110001110000212121122211121111122121111122212111222222222221211111122122211121121222111111111111111111111111111111", "positions_angstrom": [[9.458, 9.995, 10.53], [1.12, 8.029, 9.472], [10.011, 9.349, 14.508], [3.056, 2.138, 5.278], [9.836, 2.84, 7.571], [6.588, 8.017, 8.527], [0.506, 4.252, 14.806], [6.633, 6.939, 7.323], [2.727, 8.229, 9.303], [5.746, 5.693, 6.835], [5.561, 2.862, 13.816], [9.728, 3.36, 6.016], [9.287, 7.156, 9.941], [6.755, 0.972, 18.698], [7.892, 8.933, 8.373], [3.569, 3.99, 11.268], [4.562, 0.267, 6.445], [6.863, 2.815, 7.511], [7.95, 6.686, 10.824], [1.51, 3.415, 15.833], [5.41, 1.476, 14.739], [6.677, 7.287, 9.942], [1.737, 2.535, 6.112], [1.404, 1.349, 7.188], [3.181, 6.99, 6.691], [0.337, 6.6, 9.817], [0.522, 5.616, 8.52], [4.098, 9.515, 7.312], [8.6, 9.357, 15.261], [7.347, 8.999, 14.292], [2.936, 9.624, 8.463], [5.341, 8.984, 8.201], [10.031, 4.957, 6.141], [9.369, 1.723, 11.916], [1.696, 6.51, 6.29], [10.352, 0.859, 11.068], [3.521, 8.222, 10.707], [5.373, 8.264, 12.648], [3.284, 7.019, 8.325], [5.412, 4.876, 8.197], [2.68, 0.74, 12.146], [0.418, 1.589, 9.708], [7.872, 7.534, 12.205], [1.871, 3.975, 6.88], [0.898, 5.935, 11.132], [6.883, 3.196, 5.916], [3.803, 8.351, 12.314], [7.42, 2.482, 18.512], [3.531, 8.483, 6.189], [5.558, 2.458, 12.263], [0.426, 2.668, 5.156], [6.762, 7.778, 13.382], [5.512, 3.273, 8.311], [0.095, 1.511, 8.143], [7.993, 5.131, 11.092], [6.943, 3.553, 14.216], [3.249, 9.829, 12.831], [9.534, 3.832, 15.277], [6.562, 4.777, 5.786], [3.586, 1.279, 10.912], [8.77, 8.309, 16.55], [9.03, 9.739, 9.054], [9.449, 0.382, 8.045], [4.343, 6.039, 6.111], [8.344, 2.953, 5.308], [4.457, 2.688, 11.071], [5.474, 2.748, 9.8], [2.651, 1.863, 13.242], [0.892, 5.282, 6.981], [4.426, 1.811, 6.069], [4.299, 2.592, 7.492], [5.72, 2.302, 5.221], [7.396, 1.762, 25.414], [0.484, 2.809, 21.728], [2.143, 0.618, 25.834], [0.425, 8.25, 21.631], [3.896, 1.769, 25.414], [7.264, 5.948, 17.924], [0.135, 8.335, 17.874], [2.14, 5.872, 25.842], [0.393, 3.022, 23.835], [9.143, 8.312, 25.783], [7.747, 6.282, 20.852], [0.618, 3.899, 13.224], [3.899, 2.928, 21.712], [5.648, 0.618, 25.837], [9.012, 2.281, 18.515], [0.076, 1.043, 20.935], [1.132, 6.068, 18.487], [7.243, 2.967, 21.784], [9.149, 9.083, 22.002], [0.391, 5.547, 24.027], [3.891, 7.022, 25.411], [3.593, 2.528, 18.355], [9.144, 9.68, 24.305], [5.816, 0.346, 20.584], [7.299, 8.001, 21.68], [7.032, 3.547, 19.712], [1.875, 5.38, 20.301], [0.327, 6.379, 21.197], [9.141, 5.87, 25.844], [0.393, 1.765, 25.414], [5.645, 9.683, 24.309], [7.707, 1.192, 21.084], [5.643, 5.874, 25.841], [5.464, 7.596, 18.892], [0.544, 3.842, 20.052], [3.178, 6.874, 20.578], [7.396, 0.297, 24.016], [5.643, 3.06, 25.789], [9.144, 3.057, 25.797], [2.142, 9.686, 24.305], [2.14, 8.313, 25.777], [0.392, 8.273, 23.824], [7.394, 7.019, 25.414], [0.392, 0.3, 24.019], [9.143, 4.429, 24.322], [7.403, 3.02, 23.835], [5.64, 8.314, 25.783], [4.343, 1.046, 17.155], [3.894, 8.274, 23.825], [1.875, 1.675, 18.417], [4.002, 8.302, 21.667], [2.142, 9.26, 22.15], [1.701, 8.081, 16.614], [6.292, 0.823, 16.45], [7.227, 9.191, 19.986], [7.398, 8.269, 23.827], [3.892, 5.546, 24.028], [3.54, 4.083, 19.928], [3.897, 0.3, 24.021], [5.643, 4.434, 24.319], [2.145, 3.06, 25.789], [5.538, 1.718, 22.076], [9.113, 3.776, 22.082], [9.148, 7.608, 18.996], [0.392, 7.021, 25.411], [6.176, 9.35, 16.975], [7.299, 7.953, 18.114], [9.142, 0.613, 25.835], [0.881, 8.948, 19.77], [7.395, 5.546, 24.028], [2.14, 4.433, 24.318], [3.895, 3.022, 23.832], [5.525, 7.033, 21.828], [5.517, 5.618, 19.944], [4.21, 6.767, 16.52], [10.42, 1.594, 16.546], [8.238, 0.38, 15.831], [3.875, 4.009, 17.098], [10.156, 10.222, 17.883], [6.55, 6.491, 14.285], [2.298, 5.162, 12.538], [1.171, 0.22, 11.751], [9.196, 5.256, 19.411], [1.558, 8.964, 14.539], [8.724, 3.73, 12.752], [5.609, 4.238, 22.111], [4.075, 9.62, 20.125], [2.304, 1.748, 21.877], [6.758, 2.82, 17.074], [5.959, 5.114, 15.926], [3.999, 8.731, 17.615], [3.17, 2.009, 15.258], [5.734, 9.517, 22.174], [2.1, 0.344, 20.237], [9.063, 0.14, 19.766], [4.346, 3.832, 14.311], [4.262, 1.633, 20.023], [1.777, 0.346, 15.565], [2.145, 4.292, 22.176], [2.869, 7.344, 13.155], [2.386, 5.674, 16.645], [1.158, 5.758, 14.85]]}, "structure_after_r2SCAN": {"cell_angstrom": [10.5, 10.5, 31.0], "elements": "O O O O O Si Si O Si Si Si Si O O O O O O Si O O O Si O Si Si O Si Si O O O O O O Si O O O O Si O O O O Si Si Si O O O Si Si Si O O O O O O O Si O O O Si O O Si Si O O Hf Hf O Hf Hf O Hf O O O O O Hf O O O O Hf O O Hf Hf Hf Hf Hf O Hf O O Hf Hf O O O O O O O O Hf O O Hf O Hf O O O O O Hf O O Hf O O O O O Hf O O O O Hf O Hf O O O Hf O O La O La O O O O Gd O La Gd La O O O O La La Gd O Gd Gd O O O O O Gd O", "tags": "111000101010110100111100010011000101110011101011010100111101110001110000212121122211121111122121111122212111222222222221211111122122211121121222111111111111111111111111111111", "positions_angstrom": [[9.441, 10.028, 10.528], [1.122, 8.028, 9.461], [9.944, 9.514, 14.615], [3.056, 2.138, 5.278], [9.836, 2.84, 7.571], [6.588, 8.017, 8.527], [0.413, 4.384, 14.866], [6.633, 6.939, 7.323], [2.727, 8.231, 9.311], [5.746, 5.693, 6.835], [5.521, 2.936, 13.838], [9.728, 3.36, 6.016], [9.303, 7.154, 9.98], [6.704, 1.088, 18.794], [7.892, 8.933, 8.373], [3.569, 3.937, 11.22], [4.562, 0.267, 6.445], [6.863, 2.815, 7.511], [7.954, 6.744, 10.871], [1.469, 3.56, 15.857], [5.372, 1.586, 14.821], [6.688, 7.305, 9.953], [1.737, 2.535, 6.112], [1.404, 1.349, 7.188], [3.181, 6.99, 6.691], [0.349, 6.6, 9.819], [0.522, 5.616, 8.52], [4.098, 9.515, 7.312], [8.523, 9.478, 15.352], [7.308, 9.103, 14.341], [2.936, 9.624, 8.463], [5.341, 8.984, 8.201], [10.031, 4.957, 6.141], [9.415, 1.747, 11.947], [1.696, 6.51, 6.29], [10.359, 0.862, 11.072], [3.505, 8.23, 10.727], [5.374, 8.304, 12.658], [3.284, 7.019, 8.325], [5.412, 4.876, 8.197], [2.677, 0.722, 12.166], [0.42, 1.592, 9.708], [7.886, 7.656, 12.217], [1.871, 3.975, 6.88], [0.961, 5.93, 11.108], [6.883, 3.196, 5.916], [3.799, 8.35, 12.338], [7.366, 2.603, 18.6], [3.531, 8.483, 6.189], [5.547, 2.456, 12.3], [0.426, 2.668, 5.156], [6.776, 7.871, 13.402], [5.512, 3.273, 8.311], [0.095, 1.511, 8.143], [7.964, 5.196, 11.186], [6.89, 3.647, 14.244], [3.231, 9.819, 12.869], [9.476, 3.806, 15.304], [6.562, 4.777, 5.786], [3.62, 1.23, 10.945], [8.707, 8.446, 16.656], [9.026, 9.743, 9.052], [9.449, 0.382, 8.045], [4.343, 6.039, 6.111], [8.344, 2.953, 5.308], [4.478, 2.646, 11.067], [5.494, 2.715, 9.794], [2.613, 1.853, 13.259], [0.892, 5.282, 6.981], [4.426, 1.811, 6.069], [4.299, 2.592, 7.492], [5.72, 2.302, 5.221], [7.315, 1.822, 25.502], [0.401, 2.915, 21.819], [2.062, 0.678, 25.921], [0.346, 8.363, 21.733], [3.814, 1.828, 25.502], [7.2, 6.074, 17.977], [0.065, 8.424, 17.978], [2.059, 5.932, 25.929], [0.311, 3.082, 23.923], [9.062, 8.372, 25.871], [7.666, 6.424, 20.951], [0.578, 4.041, 13.286], [3.824, 3.022, 21.788], [5.566, 0.678, 25.925], [8.958, 2.402, 18.568], [-0.027, 1.174, 21.011], [1.022, 6.204, 18.622], [7.162, 3.045, 21.878], [9.063, 9.184, 22.099], [0.309, 5.607, 24.115], [3.809, 7.082, 25.499], [3.574, 2.678, 18.412], [9.062, 9.739, 24.393], [5.72, 0.45, 20.664], [7.206, 8.127, 21.78], [6.982, 3.654, 19.819], [1.797, 5.491, 20.416], [0.267, 6.496, 21.315], [9.059, 5.93, 25.932], [0.311, 1.825, 25.502], [5.563, 9.743, 24.396], [7.612, 1.282, 21.181], [5.561, 5.934, 25.929], [5.356, 7.692, 18.918], [0.464, 3.97, 20.168], [3.102, 6.97, 20.688], [7.314, 0.357, 24.104], [5.561, 3.12, 25.876], [9.063, 3.116, 25.885], [2.061, 9.746, 24.393], [2.058, 8.373, 25.865], [0.311, 8.333, 23.912], [7.312, 7.079, 25.501], [0.311, 0.36, 24.107], [9.061, 4.489, 24.41], [7.321, 3.08, 23.923], [5.558, 8.374, 25.871], [4.296, 1.155, 17.241], [3.812, 8.334, 23.913], [1.829, 1.905, 18.423], [3.904, 8.418, 21.749], [2.062, 9.354, 22.255], [1.629, 8.179, 16.734], [6.227, 0.958, 16.546], [7.085, 9.288, 20.086], [7.316, 8.329, 23.915], [3.811, 5.606, 24.116], [3.465, 4.198, 20.01], [3.815, 0.36, 24.109], [5.562, 4.494, 24.407], [2.064, 3.119, 25.877], [5.446, 1.813, 22.154], [9.027, 3.864, 22.188], [9.04, 7.79, 19.102], [0.31, 7.081, 25.499], [6.13, 9.486, 17.057], [7.206, 8.065, 18.192], [9.06, 0.673, 25.923], [0.778, 9.047, 19.885], [7.314, 5.606, 24.115], [2.059, 4.492, 24.406], [3.814, 3.082, 23.92], [5.44, 7.167, 21.894], [5.437, 5.736, 20.04], [4.131, 6.908, 16.491], [10.382, 1.681, 16.584], [8.16, 0.493, 15.941], [3.867, 4.155, 17.166], [10.211, 10.334, 17.965], [6.596, 6.585, 14.319], [2.361, 5.134, 12.533], [1.178, 0.202, 11.735], [9.126, 5.401, 19.534], [1.477, 8.963, 14.602], [8.694, 3.739, 12.779], [5.528, 4.318, 22.211], [3.995, 9.727, 20.207], [2.221, 1.864, 21.917], [6.672, 2.941, 17.173], [5.892, 5.236, 15.947], [3.938, 8.864, 17.611], [3.108, 2.111, 15.312], [5.634, 9.632, 22.275], [2.002, 0.49, 20.224], [8.972, 0.198, 19.829], [4.29, 3.924, 14.27], [4.199, 1.759, 20.081], [1.769, 0.378, 15.604], [2.071, 4.39, 22.275], [2.892, 7.317, 13.178], [2.282, 5.79, 16.744], [0.937, 5.929, 15.004]]}, "run_times": ["melt and quench of 2 cells with the learned potential PET-MAD, 64 runs (174 atoms): 2,532 to 4,941 s each on 4 vCPUs (AMD EPYC, Intel Xeon).", "r²SCAN relaxation in VASP, 127 runs (174 atoms): 2,236 to 8,205 s each on 16 vCPUs (AMD EPYC, Intel Xeon).", "HSE06 single point in VASP, 4 runs (174 atoms): 1,864 to 2,504 s each on 16 vCPUs (AMD EPYC, Intel Xeon)."]}